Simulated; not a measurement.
{"material": "amorphous Si₉₀B₁₀ oxynitride with 20% N", "nominal_atomic_percent": {"B": 3.61, "N": 12.79, "O": 51.15, "Si": 32.46}, "how_its_cells_were_made": "The learned potential PET-MAD-S 1.6 cooled 6 melts of about 99 atoms (starting temperature 4200 to 4500 K) at 120 K/ps, with its pressure corrected to DFT's, to 45% of their starting temperature, and then to 300 K in a few ps. VASP, in r²SCAN+rVV10 without spin, then relaxed each glass's atoms and volume at 0 K. Springs kept the hot anions from pairing. So fast a quench leaves more disorder than a real glass has, and the composition may really crystallise or unmix.", "cell": "Number 1 of 6. One cell's values scatter about the glass's.", "atoms_in_the_cell": {"B": 3, "N": 13, "O": 51, "Si": 33}, "structure": {"method": "A learned potential's quench, last relaxed in r²SCAN+rVV10 by our DFT code.", "cubic_cell_side_angstrom": 11.485, "positions_angstrom": {"B": [[5.41, 11.01, 2.04], [0.57, 0.03, 9.24], [11.45, 8.29, 0.36]], "N": [[5.9, 11.0, 3.42], [9.75, 9.31, 4.97], [4.8, 10.05, 6.14], [2.07, 10.41, 6.39], [9.96, 6.07, 8.69], [5.04, 8.24, 10.46], [10.25, 7.84, 11.14], [9.26, 9.72, 9.34], [5.07, 0.94, 1.78], [7.56, 5.12, 2.29], [9.62, 0.77, 4.71], [6.64, 9.15, 8.2], [7.35, 6.69, 9.29]], "O": [[11.45, 5.36, 10.77], [3.7, 11.41, 8.34], [3.82, 3.12, 0.79], [8.48, 10.8, 6.9], [0.89, 7.38, 0.81], [6.17, 5.44, 11.44], [11.12, 2.25, 2.98], [7.1, 9.24, 5.45], [7.57, 3.91, 9.78], [3.25, 10.5, 3.98], [0.79, 10.24, 8.77], [0.83, 5.8, 6.65], [5.15, 5.01, 2.5], [5.79, 7.25, 6.29], [6.31, 4.93, 4.86], [5.25, 9.99, 1.17], [1.61, 0.68, 9.84], [8.55, 1.45, 10.21], [0.31, 4.06, 8.51], [7.47, 8.64, 10.98], [4.66, 1.12, 4.76], [4.0, 0.97, 10.75], [8.7, 8.02, 7.11], [10.67, 2.92, 10.54], [5.95, 7.45, 1.57], [2.46, 7.46, 10.22], [0.2, 8.5, 6.69], [10.31, 4.54, 1.96], [1.81, 3.55, 10.69], [8.39, 3.13, 0.7], [3.46, 8.04, 1.1], [7.73, 5.57, 6.96], [0.97, 0.42, 4.3], [10.71, 0.63, 0.18], [2.85, 5.57, 0.57], [8.01, 6.94, 4.79], [11.05, 6.96, 4.61], [10.21, 4.86, 6.25], [6.38, 2.71, 3.43], [11.01, 11.0, 6.63], [9.16, 10.09, 0.67], [3.06, 10.02, 10.44], [0.38, 4.55, 4.11], [0.18, 9.62, 0.61], [10.79, 11.15, 2.55], [10.86, 0.68, 9.1], [6.13, 2.28, 11.17], [8.84, 5.55, 11.33], [0.92, 9.25, 4.25], [3.57, 8.8, 8.14], [1.4, 3.79, 1.81]], "Si": [[3.1, 0.03, 9.84], [4.98, 8.47, 0.72], [3.5, 10.21, 7.25], [2.39, 7.09, 0.33], [9.03, 9.13, 10.85], [8.45, 8.38, 5.39], [11.09, 5.2, 7.62], [6.88, 6.16, 5.7], [4.69, 10.92, 4.64], [6.16, 5.86, 1.53], [10.17, 1.38, 10.37], [10.93, 0.8, 3.72], [7.63, 2.63, 10.83], [4.73, 1.84, 0.39], [8.84, 4.53, 1.34], [8.3, 9.71, 8.06], [0.07, 3.75, 2.72], [2.48, 4.0, 0.62], [6.39, 4.32, 3.36], [11.25, 8.49, 5.09], [7.37, 5.4, 10.37], [5.98, 8.89, 6.58], [9.65, 10.99, 5.73], [0.36, 3.91, 10.12], [8.47, 6.58, 7.98], [10.58, 10.76, 1.05], [1.79, 10.57, 4.68], [10.2, 6.31, 10.43], [6.55, 8.23, 9.69], [3.51, 8.62, 9.76], [0.61, 9.99, 7.18], [5.59, 1.28, 3.4], [11.4, 5.53, 5.29]]}}, "density": {"method": "The volume that VASP's r²SCAN+rVV10 gave after the learned potential's quench.", "known_error": "It was 4% from the measured density (root mean square) in 45 oxide glasses and dense films.", "g_per_cm3": 2.15}, "thermal_conductivity": {"method": "Calculated by the harmonic theory of Allen and Feldman, in r²SCAN+rVV10 without spin, by our plane-wave PAW DFT code. That relaxed the cell's atoms again at its volume, to 0.003 eV/Å, and found its force constants by perturbation theory, at 500 eV and Γ. They were interpolated to 4×4×4 wavevectors, with the long-ranged forces of the Born charges. A mode's diffusivity sums its couplings to the others by the heat flux, and we gave that sum's delta function a Gaussian's standard deviation of 1.7 meV, which is four spacings of the lower half of the modes. The modes have Bose–Einstein statistics, and the structure is frozen at every temperature. Anharmonicity, the long free paths of sound waves, any electrons' heat and a film's interfaces are left out.", "known_error": "It usually reads low, and it failed its check on films. For about 55 bulk oxide glasses at room temperature, it gave a median 0.8 of the measured value, and 0.65 to 1.1 for eight in ten. About a quarter of those were measured as diffusivities, which we multiplied by our own heat capacities. For 19 oxide and nitride films the median was 0.8 too, but that range was 0.5 to 1.6, and it predicted the changes between one laboratory's films no better than assuming none. In–Zn and In–Ga–Zn oxides read 0.45 to 0.75, and no oxide of Hf or Zr could be checked. Other temperatures are nearly unchecked, and the cold values can be much lower still, as Si₃N₄'s was at 100 K.", "at_300_k_w_per_m_k": 0.84, "along_x_y_and_z_at_300_k_w_per_m_k": [0.774, 0.891, 0.856], "by_temperature_w_per_m_k": {"100 K": 0.391, "150 K": 0.56, "200 K": 0.682, "250 K": 0.772, "300 K": 0.84, "400 K": 0.935, "500 K": 0.994, "600 K": 1.03}}, "dielectric_response": {"method": "Perturbation theory in r²SCAN+rVV10 by our DFT code, on a shifted 2×2×2 mesh, with the ions' part from the harmonic modes at Γ. One soft mode can dominate that part in a cell.", "known_error": "These weren't themselves checked against measurements. In 356 oxide cells both constants were a median 2% above those of a method in VASP, whose static constant erred by about 25% against measured oxides. That one was 1.6 to 1.8 times too high for five of nine films with much La or Zr, and only 0.4 to 0.6 of the four highest measured constants, those of Nb₂O₅, SrTa₂O₆, LaLuO₃ and a bismuth borate.", "electronic_dielectric_constant": 2.28, "static_dielectric_constant": 3.94, "mean_born_charges_e": {"B": 2.07, "N": -1.89, "O": -1.62, "Si": 3.07}}, "run_times": ["r²SCAN+rVV10 relaxation, perturbation theory with a field and Allen–Feldman sums in our DFT code (100 atoms): 699 s on 16 vCPUs (AMD EPYC)."]}